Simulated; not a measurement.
{"series": "A molecule parts over two of the surface's atoms (the etchant: HX; the proton's relay: none; the surface: bare monoclinic ZrO₂(-111); the earlier steps: 1 × HX on one Zr; the atoms to which its halves are drawn: Zr and O)", "what_changes": "the halogen X", "about": "These values are gathered from the members' own records, and the series may have further members that aren't given here. A pair of members is compared in the methods that have both. The methods disagree on it if two put it in opposite orders, each by more than any stated margin, and it's otherwise too close to tell if one is within that margin. Signs are counted likewise. A percentage is null where the mean size is within the margin. Agreement between methods doesn't show that they're right.", "quantities": [{"quantity": "the adsorption energy, in eV", "methods_and_checks": ["Plane-wave PAW DFT on slabs in the DFT code, with no zero-point terms. A learned potential proposed the structures, r²SCAN+rVV10 converged them, and any other method is a single point on those. This sort of step hasn't been checked against measurements. Where 17 saddles from the same search were set against experiments, mostly for small molecules on silicon and metals, r²SCAN+rVV10's energy from the gas was off by 0.38 eV on average (70% of their mean size), and too low in 16. RPBE has no dispersion term, so can put a state that dispersion binds, as it does a large adsorbed molecule, far too high. The methods' agreement is therefore also counted without it."], "members": [{"member": "F", "note": "Its own record lists a doubt. Its path starts with one bond already parted, for which no saddle was located. In its path's product the new halogen lies nearer to a second cation, Zr98.", "r²SCAN+rVV10": -1.24, "HSE06-D3(BJ)": -1.11, "rev-vdW-DF2": -1.08, "RPBE": -0.63, "ωB97M-V": -1.18}, {"member": "Br", "note": "Its own record lists a doubt. Its path starts after some of the surface's atoms have changed their bonds, whose barrier wasn't calculated. In its path's product the new halogen also bridges to a second cation, Zr98.", "r²SCAN+rVV10": -0.73, "HSE06-D3(BJ)": -0.78, "rev-vdW-DF2": -0.64, "RPBE": -0.18, "ωB97M-V": -0.58}], "agreement": {"margin": 0.03, "all methods but RPBE": {"on_each_member's_sign": {"agree": 2, "disagree": 0}, "on_each_pair's_order": {"agree": 1, "disagree": 0}}, "all methods": {"on_each_member's_sign": {"agree": 2, "disagree": 0}, "on_each_pair's_order": {"agree": 1, "disagree": 0}}, "HSE06-D3(BJ) against r²SCAN+rVV10": {"on_each_member's_sign": {"agree": 2, "disagree": 0}, "on_each_pair's_order": {"agree": 1, "disagree": 0}, "mean_difference": 0.04, "mean_absolute_difference_as_percent_of_the_mean_size": 9.1, "mean_absolute_difference_in_changes_between_members_as_percent_of_their_mean_size": 35.3}, "rev-vdW-DF2 against r²SCAN+rVV10": {"on_each_member's_sign": {"agree": 2, "disagree": 0}, "on_each_pair's_order": {"agree": 1, "disagree": 0}, "mean_difference": 0.125, "mean_absolute_difference_as_percent_of_the_mean_size": 12.7, "mean_absolute_difference_in_changes_between_members_as_percent_of_their_mean_size": 13.7}, "ωB97M-V against r²SCAN+rVV10": {"on_each_member's_sign": {"agree": 2, "disagree": 0}, "on_each_pair's_order": {"agree": 1, "disagree": 0}, "mean_difference": 0.105, "mean_absolute_difference_as_percent_of_the_mean_size": 10.7, "mean_absolute_difference_in_changes_between_members_as_percent_of_their_mean_size": 17.6}, "RPBE against r²SCAN+rVV10": {"on_each_member's_sign": {"agree": 2, "disagree": 0}, "on_each_pair's_order": {"agree": 1, "disagree": 0}, "mean_difference": 0.58, "mean_absolute_difference_as_percent_of_the_mean_size": 58.9, "mean_absolute_difference_in_changes_between_members_as_percent_of_their_mean_size": 11.8}}}, {"quantity": "the reaction energy, in eV", "methods_and_checks": ["Plane-wave PAW DFT on slabs in the DFT code, with no zero-point terms. A learned potential proposed the structures, r²SCAN+rVV10 converged them, and any other method is a single point on those. This sort of step hasn't been checked against measurements. Where 17 saddles from the same search were set against experiments, mostly for small molecules on silicon and metals, r²SCAN+rVV10's energy from the gas was off by 0.38 eV on average (70% of their mean size), and too low in 16. RPBE has no dispersion term, so can put a state that dispersion binds, as it does a large adsorbed molecule, far too high. The methods' agreement is therefore also counted without it."], "members": [{"member": "F", "note": "Its own record lists a doubt. In its path's product the new halogen lies nearer to a second cation, Zr98. Its path ends as *ZrF–F + H (on 1 O), where F111 is shared with Zr98.", "HSE06-D3(BJ)": -1.38, "rev-vdW-DF2": -1.28, "RPBE": -0.77, "ωB97M-V": -1.51}, {"member": "Cl", "note": "Its own record lists a doubt. It's to the lowest product found, which is at another bond or site than the path. The path's own is -0.84 eV in r²SCAN+rVV10. The lowest product also has Zr83–Cl109 and Zr98–Cl109 formed, which its energy includes. ", "r²SCAN+rVV10": -1.0, "HSE06-D3(BJ)": -1.04, "rev-vdW-DF2": -0.75, "RPBE": 0.01, "ωB97M-V": -0.98}, {"member": "Br", "note": "Other bonds changed too, so its value isn't this step's. Its path starts after some of the surface's atoms have changed their bonds, whose barrier wasn't calculated. In its path's product the new halogen also bridges to a second cation, Zr98."}]}]}